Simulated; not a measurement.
{"material": "amorphous Al₆₇B₃₃ oxide", "family": "silicate glasses and oxynitrides", "design": {"base": "Al", "second": "B", "second_percent": 33, "third": null, "third_percent": 0, "fourth": null, "fourth_percent": 0, "nitrogen": 0}, "nominal_atomic_percent": {"Al": 26.8, "B": 13.2, "O": 60.0}, "method": "One cell of this glass, which learned potentials quenched from the melt and DFT then relaxed. One cell's values scatter about the glass's. Springs kept the hot anions from pairing. So fast a quench leaves more disorder than a real glass has, and the composition may really crystallise or unmix. VASP then calculated the cells in r²SCAN+rVV10 at one k-point, without spin. A cell counts as relaxed if no force is over 0.15 eV/Å. A learned potential proposes how the ions follow a strain or a field, and directions in which it slides are pinned. That can leave one cell's modulus a fifth too high. The moduli are Voigt's averages, an upper bound. Neighbours are counted within 1.32 times the cation's usual distance to its three nearest anions, and their means are over the cations. The mean bond length averages each kind of bond's median. The formation energy is from the elements' crystals and molecules, whose runs had their own cutoff and k-meshes, with no correction. The electrons' responses are plain r²SCAN's. The spectrum is of independent electrons on a finer mesh, with the empty bands raised by HSE06's shift. Tauc's line is fitted where α is 30,000 to 200,000 per cm, and no gap is given where it ends well below the cells' lowest transitions. The index is at 633 nm, from ε∞ in a finite field, with that spectrum's dispersion.", "check_against_measurements": {"summary": "Against measurements on dense films and bulk glasses of oxides and oxynitrides, this method's mean error, and its root-mean-square error in a change, were: density 1% low and 5% (45 cases); Young's modulus 18% low and 21% (29 cases); index 1% high and 3% (34 cases); dielectric constant κ 3% low and 37% (76 cases); Tauc gap 13% low and 23% (31 cases, and 1 with no value). Over amorphous materials of all sorts, they were 1% high and 2% for 50 bond lengths, and 1% high and 13% for 53 coordination numbers. No formation energy or thermal conductivity was compared.", "properties": {"density": {"bar": "met", "least_change_taken_as_resolved": "12%"}, "Young's modulus": {"bar": "missed, with an error in a change of 21% (23% among films), against a bar of 11% and 64% for predicting no change", "least_change_taken_as_resolved": "26%"}, "refractive index": {"bar": "missed, with an error in a change of 4.1% among films, against a bar of 3.5% and 19% for predicting no change", "least_change_taken_as_resolved": "7%"}, "dielectric constant κ": {"bar": "missed, with an error in a change of 37% (45% among films), against a bar of 15% and 90% for predicting no change", "least_change_taken_as_resolved": "45%"}, "Tauc gap": {"bar": "missed, with an error in a change of 23%, against a bar of 9% and 39% for predicting no change", "least_change_taken_as_resolved": "26%"}, "mean bond length": {"bar": "missed, with an error in a change of 2.7% among films, against a bar of 2% and 22% for predicting no change", "least_change_taken_as_resolved": "4%"}, "mean coordination number": {"bar": "missed, with an error in a change of 13% (15% among films), against a bar of 10% and 69% for predicting no change", "least_change_taken_as_resolved": "17%"}}}, "atoms_in_the_cell": {"Al": 26, "B": 14, "O": 60}, "density_g_per_cm3": 2.867, "youngs_modulus_gpa": 122.899, "mean_coordination": 4.125, "mean_bond_length_angstrom": 1.705, "formation_energy_ev_per_atom": -2.969, "static_dielectric_constant": 7.245, "refractive_index": 1.634, "tauc_gap_ev": 6.311, "bulk_modulus_gpa": 82.793, "shear_modulus_gpa": 49.058, "electronic_dielectric_constant": 2.635, "hse06_gap_between_levels_at_gamma_ev": 6.092, "failures": [], "structure_from_the_learned_potential": {"cubic_cell_side_angstrom": 10.172, "positions_angstrom": {"Al": [[0.111, 8.543, 0.106], [0.172, 3.176, 6.877], [1.599, 7.886, 3.63], [3.908, 4.096, 10.004], [1.072, 8.286, 7.205], [4.553, 8.992, 2.599], [9.722, 4.026, 9.916], [4.922, 0.774, 0.215], [2.019, 5.138, 8.219], [0.126, 5.528, 5.473], [7.584, 5.69, 3.042], [7.187, 1.701, 6.917], [4.605, 1.707, 5.302], [4.102, 7.779, 7.525], [0.865, 2.772, 3.736], [3.086, 6.262, 1.226], [2.981, 1.626, 1.644], [5.845, 9.089, 5.808], [7.817, 9.579, 0.778], [0.421, 5.519, 2.477], [6.73, 5.774, 8.989], [9.269, 0.544, 8.266], [1.488, 0.697, 6.13], [2.7, 5.622, 5.56], [6.913, 3.142, 4.055], [3.927, 3.909, 3.222]], "B": [[7.67, 4.432, 5.928], [2.961, 2.743, 7.418], [2.683, 9.233, 9.468], [7.348, 3.759, 0.88], [6.843, 8.85, 3.137], [9.375, 6.971, 8.027], [6.16, 3.022, 9.277], [0.292, 1.842, 1.018], [8.689, 1.513, 2.711], [6.406, 6.526, 6.715], [5.657, 6.902, 1.406], [3.123, 9.249, 5.124], [6.49, 9.754, 8.413], [9.176, 8.077, 2.767]], "O": [[3.225, 0.545, 5.234], [2.881, 6.393, 7.15], [9.917, 6.949, 6.709], [9.165, 6.48, 2.969], [5.567, 4.288, 9.241], [5.163, 2.734, 3.861], [1.813, 8.861, 0.276], [9.191, 9.828, 9.749], [1.757, 9.036, 5.634], [3.038, 3.67, 8.449], [9.113, 4.371, 6.108], [7.991, 4.559, 10.092], [0.441, 4.65, 1.044], [6.136, 2.144, 8.299], [6.01, 0.754, 5.823], [2.626, 8.588, 8.205], [7.607, 0.013, 7.703], [1.467, 4.537, 6.314], [4.326, 7.518, 1.54], [0.365, 9.952, 7.328], [4.108, 8.503, 5.861], [3.922, 4.696, 1.611], [0.249, 7.539, 8.791], [0.396, 4.452, 3.871], [8.983, 8.206, 1.298], [6.115, 6.656, 0.196], [8.16, 1.977, 3.837], [5.485, 6.629, 7.774], [3.913, 2.752, 6.485], [6.425, 8.968, 1.824], [6.673, 2.672, 0.373], [3.787, 5.118, 4.396], [1.412, 6.609, 4.822], [6.17, 6.516, 2.594], [0.178, 8.68, 3.174], [7.037, 3.116, 5.888], [0.612, 1.988, 5.258], [5.521, 9.131, 7.732], [3.118, 8.795, 3.694], [0.373, 4.371, 8.43], [1.798, 1.995, 7.39], [6.418, 10.058, 9.783], [8.984, 2.076, 7.453], [8.053, 8.522, 3.555], [6.678, 7.503, 5.864], [5.768, 9.111, 3.962], [2.554, 2.691, 3.03], [10.035, 1.988, 2.414], [7.368, 4.852, 4.531], [8.203, 6.733, 8.567], [1.493, 1.311, 0.867], [8.118, 0.74, 1.825], [3.679, 10.105, 9.563], [7.384, 4.054, 2.208], [7.016, 5.287, 6.884], [4.259, 0.403, 1.89], [9.674, 2.282, 0.022], [1.756, 6.674, 2.264], [2.873, 5.674, 9.759], [4.06, 2.379, 0.416]]}}, "structure_relaxed_by_dft": {"cubic_cell_side_angstrom": 10.164, "positions_angstrom": {"Al": [[0.115, 8.528, 0.108], [0.177, 3.162, 6.874], [1.603, 7.893, 3.649], [3.894, 4.108, 9.994], [1.092, 8.254, 7.193], [4.552, 8.998, 2.591], [9.705, 4.035, 9.911], [4.931, 0.792, 0.217], [2.001, 5.147, 8.224], [0.124, 5.515, 5.463], [7.591, 5.679, 3.045], [7.179, 1.692, 6.916], [4.6, 1.71, 5.301], [4.094, 7.779, 7.519], [0.867, 2.769, 3.733], [3.085, 6.276, 1.229], [2.98, 1.633, 1.639], [5.842, 9.074, 5.8], [7.815, 9.57, 0.77], [0.429, 5.525, 2.479], [6.714, 5.766, 8.97], [9.259, 0.51, 8.231], [1.483, 0.685, 6.121], [2.701, 5.611, 5.566], [6.912, 3.135, 4.047], [3.931, 3.916, 3.222]], "B": [[7.665, 4.417, 5.928], [2.955, 2.739, 7.422], [2.688, 9.248, 9.459], [7.338, 3.746, 0.889], [6.843, 8.849, 3.141], [9.365, 6.954, 8.017], [6.145, 3.021, 9.271], [0.288, 1.849, 1.022], [8.682, 1.499, 2.716], [6.392, 6.509, 6.702], [5.665, 6.914, 1.385], [3.126, 9.243, 5.111], [6.48, 9.73, 8.407], [9.176, 8.08, 2.773]], "O": [[3.218, 0.551, 5.234], [2.842, 6.411, 7.15], [9.917, 6.929, 6.698], [9.168, 6.481, 2.982], [5.555, 4.289, 9.23], [5.159, 2.732, 3.861], [1.814, 8.865, 0.272], [9.186, 9.809, 9.726], [1.754, 9.013, 5.609], [3.021, 3.679, 8.448], [9.11, 4.357, 6.11], [7.972, 4.548, 10.08], [0.438, 4.652, 1.048], [6.135, 2.131, 8.301], [5.993, 0.745, 5.828], [2.628, 8.603, 8.192], [7.595, 10.159, 7.683], [1.469, 4.522, 6.309], [4.327, 7.523, 1.541], [0.372, 9.921, 7.309], [4.108, 8.496, 5.853], [3.917, 4.707, 1.614], [0.256, 7.512, 8.789], [0.395, 4.447, 3.867], [8.978, 8.198, 1.301], [6.094, 6.675, 0.161], [8.141, 1.949, 3.845], [5.452, 6.609, 7.75], [3.914, 2.745, 6.491], [6.426, 8.959, 1.823], [6.645, 2.667, 0.386], [3.802, 5.113, 4.412], [1.418, 6.59, 4.813], [6.196, 6.507, 2.561], [0.189, 8.69, 3.173], [7.034, 3.099, 5.885], [0.611, 1.983, 5.255], [5.509, 9.106, 7.729], [3.123, 8.795, 3.681], [0.365, 4.371, 8.426], [1.789, 1.986, 7.388], [6.414, 10.045, 9.775], [8.978, 2.055, 7.444], [8.054, 8.526, 3.565], [6.679, 7.493, 5.86], [5.762, 9.11, 3.963], [2.555, 2.701, 3.03], [10.027, 1.989, 2.424], [7.365, 4.843, 4.531], [8.184, 6.737, 8.549], [1.491, 1.316, 0.868], [8.126, 0.735, 1.811], [3.685, 10.121, 9.553], [7.39, 4.037, 2.218], [7.004, 5.269, 6.888], [4.265, 0.42, 1.888], [9.653, 2.3, 0.035], [1.758, 6.682, 2.271], [2.862, 5.687, 9.754], [4.051, 2.392, 0.413]]}}, "run_times": ["melt and quench on the learned potential PET-MAD-S 1.6 (with VASP's single points, to correct its pressure), 6 runs (100 atoms): 5,980 to 6,864 s each on 4 vCPUs (AMD EPYC).", "r²SCAN+rVV10 relaxation in VASP, 6 runs (100 atoms): 182 to 390 s each on 16 vCPUs (AMD EPYC, Intel Xeon).", "r²SCAN response to a field in VASP, 4 runs (100 atoms): 573 to 1,222 s each on 16 vCPUs (AMD EPYC, Intel Xeon).", "r²SCAN+rVV10 force constants in VASP, 4 runs (100 atoms): 422 to 550 s each on 16 vCPUs (AMD EPYC).", "r²SCAN+rVV10 elastic constants in VASP, 6 runs (100 atoms): 522 to 1,308 s each on 16 vCPUs (AMD EPYC, Intel Xeon).", "HSE06 levels in VASP, 4 runs (100 atoms): 81 to 898 s each on 16 vCPUs (AMD EPYC, Intel Xeon).", "r²SCAN optical spectrum in VASP, 4 runs (100 atoms): 293 to 679 s each on 16 vCPUs (AMD EPYC)."]}